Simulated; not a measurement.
{"property": "XPS core-level shifts at a defect", "host": "cubic BN", "formula": "BN", "space_group": "F-43m", "defect": "C on a site of N next to S on a site of N", "symbol": "C_N–S_N(0)", "charge": 0, "series": ["Core-level shifts of S in cubic BN", "Core-level shifts of C in cubic BN", "Core-level shifts of the host's atoms around a guest on a site of N next to S on a site of N in cubic BN"], "method": "Every value is calculated by DFT, and not measured, in the plane-wave PAW program VASP 6.6.1. The cell has 216 sites, on a lattice from r²SCAN in our DFT code, with one mean-value k-point, a cutoff of 410 eV and the PAW files B_GW, C, N and S_GW. The start is the lowest state of this charge in an earlier search of many sites, shapes and spins, in r²SCAN and HSE06. Its relaxation is in the meta-GGA r²SCAN, as a closed shell. That state's bonds, charges and core levels are used to choose at most three atoms, within 5.5 Å of the defect. On that structure, r²SCAN, the screened hybrid HSE06 and the GGA PBEsol give each one's binding energy as the difference of two total energies (ΔSCF), without and with a whole core hole. Its electron leaves the cell, the valence electrons relax, and the atoms and the other core electrons are held. The hole has no spin, and there is no spin–orbit coupling. Such an energy holds a constant of the PAW file, so only its shift is given, from a reference in the same supercell. Our own code aligns each cell with the perfect one by its far atoms' core levels, and takes out the potential of a charged defect's images, as Kumagai and Oba's point charges (Phys. Rev. B 89, 195205) in the crystal's calculated static permittivity. Bader charges are from critic2, with the smooth valence density summed in the whole density's basins, so they can differ from all-electron ones. The warm-ups start from neutral atoms' density, which in a charged cell draws a harmless warning from VASP's mixer (BRMIX).", "definitions": "A positive shift is to a higher binding energy. It's that between two peaks of one sample, with one Fermi level, in the limit of few defects. A defect that moves the Fermi level also moves all the peaks together, which isn't counted. A charged defect's own potential is counted, with no screening by free carriers or by a nearby defect of the other sign. The initial-state part is from the Kohn–Sham core level in the ground state, and the screening part is the rest, which is negative where the electrons screen the hole better than at the reference. The final state is the one that an SCF with a closed shell reached, and there are no satellites, widths or intensities. Few atoms lie beside a dilute defect, so a shift doesn't show that its peak could be seen. A small v is a vacancy.", "lab_check": "This method missed its lab check, whose mark was a mean miss of 25%. On 36 shifts of a host's atom with one or two known bonds changed, r²SCAN's mean miss was 0.63 eV, or 56% of the measured shifts' mean size (59% in HSE06 and 52% in PBEsol). Of the 34 that were measured at 0.3 eV or more, it gave 33 the right sign and 1 almost no shift, but it gave the smaller shift of Si–H in silicon the wrong sign. All are lines of O, C, Si, Ge or As, so no metal's line was checked, and none was measured at a lone defect in a bulk crystal. They are of the same bond at a surface, at an interface or in a film, where its strain, screening and charge differ. Our shift was too large in 13 of the 14 where our defect was charged (mostly O–H), and too small in 15 of the 22 where it was neutral. On 6 shifts between two forms of a guest, mostly in heavily doped or implanted samples, r²SCAN's mean miss was 2.55 eV (89%), with every sign right. Most of that miss is from two shifts in SiO₂ between forms of opposite charge, which it made about 2.5 times too large.", "known_error": "In our tests in r²SCAN, a cell about twice as large moved 35 shifts at 16 charged defects by a mean 0.02 eV (1.5% of their mean size) and at most 0.08, and 12 shifts at 6 neutral ones by a mean 0.04 eV (6%) and at most 0.15, at a deep defect in silicon. A cutoff of 600 eV with harder PAW files for the light elements moved 20 shifts by a mean 0.01 eV (0.7%). Like atoms' core levels in the perfect cells differ by up to 0.04 eV, and mostly by under 0.01, so a shift of under 0.1 eV means little. Searching 61 defects again, with three times the random moves, found a lower state at 7 of their 183 stable charges (4%).", "notes": ["In our tests on a few gas molecules, the frozen core of this PAW file for S made S 2p shifts about 6% larger than all-electron ΔSCF's in PySCF.", "In our test on one pair of gas molecules, the frozen core of this PAW file for B made the B 1s shift 7% larger than all-electron ΔSCF's in PySCF."], "lines": [{"line": "S 2p", "atom": "S1", "which": "the defect's own S", "neighbours_in_r²SCAN": "4 B at 1.78 to 1.79 Å", "Bader_charge_in_r²SCAN_e": -1.39, "against": "the line of S_N(+1) in the same crystal", "shift_eV": {"r²SCAN": -0.83, "HSE06": -0.84, "PBEsol": -0.83}, "agreement_between_methods": "The three methods agree on the sign. They span 0.01 eV, or 1% of their mean size.", "parts_in_r²SCAN_eV": {"initial_state": -0.81, "screening": -0.02}, "alignment_and_images_included_in_r²SCAN_eV": -0.53, "reference_sites_in_r²SCAN": [{"neighbours": "4 B at 1.78 Å", "Bader_charge_e": -1.38}]}, {"line": "C 1s", "atom": "C2", "which": "the defect's own C", "neighbours_in_r²SCAN": "4 B at 1.54 to 1.56 Å", "Bader_charge_in_r²SCAN_e": -2.44, "against": "the line of C_N(-1) in the same crystal", "shift_eV": {"r²SCAN": 0.91, "HSE06": 0.92, "PBEsol": 0.91}, "agreement_between_methods": "The three methods agree on the sign. They span 0.01 eV, or 1% of their mean size.", "parts_in_r²SCAN_eV": {"initial_state": 1.0, "screening": -0.09}, "alignment_and_images_included_in_r²SCAN_eV": 0.62, "reference_sites_in_r²SCAN": [{"neighbours": "4 B at 1.55 Å", "Bader_charge_e": -2.47}]}, {"line": "B 1s", "atom": "B3", "which": "the B whose bonds the defect changes most, or one of several such, which is on or near a site of its own, 1.5 Å from the nearest part of the defect", "neighbours_in_r²SCAN": "1 C at 1.54 Å, 2 N at 1.55 Å and 1 S at 1.78 Å", "Bader_charge_in_r²SCAN_e": 2.02, "against": "the line of B in the perfect crystal", "shift_eV": {"r²SCAN": -1.39, "HSE06": -1.4, "PBEsol": -1.31}, "agreement_between_methods": "The three methods agree on the sign. They span 0.09 eV, or 7% of their mean size.", "parts_in_r²SCAN_eV": {"initial_state": -1.13, "screening": -0.26}, "alignment_and_images_included_in_r²SCAN_eV": 0.09, "reference_sites_in_r²SCAN": [{"neighbours": "4 N at 1.56 Å", "Bader_charge_e": 2.19}]}], "structure_in_r²SCAN": {"shape": "One S lies on a 4-fold site of N, with 4 B at 1.78 to 1.79 Å. One C lies on a 4-fold site of N, with 4 B at 1.54 to 1.56 Å. Those two atoms are 2.58 Å apart.", "largest_force_eV_per_Å": 0.02, "triplet_above_the_closed_shell_at_this_structure_and_k_point_eV": 5.23, "nearest_and_most_shifted_atoms": {"columns": "atom, x, y and z (Å from the defect's middle), Bader charge (e), and initial-state shift (eV; B 1s, C 1s, N 1s and S 2p) from its own site in the perfect crystal, or for one of the defect's own atoms from its reference", "rows": ["S1 -0.005 -0.912 -0.913 -1.39 -0.81", "C2 0.005 0.913 0.913 -2.44 +1.00", "B3 -1.036 0.113 0.113 +2.02 -1.13", "B4 -0.893 1.806 1.806 +2.10 -1.26", "B5 0.902 -0.007 1.801 +2.09 -1.13", "B6 0.902 1.801 -0.007 +2.09 -1.13", "B7 -1.011 -1.947 -1.947 +2.12 +0.11", "B8 1.035 -1.939 0.112 +2.13 +0.08", "B9 1.035 0.113 -1.940 +2.13 +0.08", "N10 0.005 2.715 2.715 -2.20 -0.34", "N11 1.826 0.887 2.708 -2.20 -0.28", "N12 1.826 2.708 0.888 -2.20 -0.28", "N13 -1.819 0.891 2.715 -2.19 -0.29", "N14 -1.819 2.714 0.891 -2.19 -0.29", "N15 0.005 -0.934 2.711 -2.20 -0.20", "N16 0.005 2.710 -0.934 -2.20 -0.20", "N17 1.843 -0.913 -2.757 -2.19 +0.34", "N18 1.843 -2.757 -0.913 -2.19 +0.34", "N19 -0.001 -2.762 -2.762 -2.19 +0.34"]}, "references": {"C_N(-1)": "One C lies on a 4-fold site of N, with 4 B at 1.55 Å.", "S_N(+1)": "One S lies on a 4-fold site of N, with 4 B at 1.78 Å."}, "primitive_cell_Å": ["1.8049 -1.8049 0.0000", "-1.8049 0.0000 -1.8049", "1.8049 1.8049 0.0000"], "supercell_matrix": [[-3, 0, 3], [-3, 0, -3], [-3, -6, -3]], "nearest_image_Å": 10.8}, "run_times": ["r²SCAN relaxation in VASP, with core levels and a triplet's single point, 3 runs (216 atoms): 294 to 349 s each on 16 vCPUs (AMD EPYC).", "r²SCAN relaxation of the perfect cell in VASP, with core levels (216 atoms): 154 s on 16 vCPUs (AMD EPYC).", "r²SCAN single point in VASP, and its Bader charges in critic2, 4 runs (216 atoms): 102 to 182 s each on 16 vCPUs (AMD EPYC, Intel Xeon).", "r²SCAN single points without a core hole and with each, in VASP, from a semilocal warm-up, 5 runs (216 atoms): 161 to 410 s each on 16 vCPUs (AMD EPYC, Intel Xeon).", "HSE06 single point without a core hole, in VASP, from a semilocal warm-up, 4 runs (216 atoms): 336 to 555 s each on 16 vCPUs (AMD EPYC, Intel Xeon).", "HSE06 single point with a core hole, in VASP, from a semilocal warm-up, 7 runs (216 atoms): 319 to 630 s each on 16 vCPUs (AMD EPYC, Intel Xeon).", "PBEsol single points without a core hole and with each, in VASP, from a semilocal warm-up, 5 runs (216 atoms): 98 to 308 s each on 16 vCPUs (AMD EPYC, Intel Xeon).", "PBEsol single point without a core hole, in VASP, from a semilocal warm-up (216 atoms): 150 s on 16 vCPUs (AMD EPYC)."]}